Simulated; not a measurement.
{"formula": "SmCu3Fe4O12", "space_group": "Im-3", "property": "effective masses", "method": {"name": "r²SCAN+U without spin–orbit coupling or phonons, as the bare bands' conductivity masses, averaged over each edge's carriers at 300 K", "program": "Our DFT code and BoltzTraP2 26.3.1"}, "notes": ["The distance to the next band is the least at one k-point, among the states within 0.1 eV of the edge.", "Real 4f levels, which are left out, can lie within the gap, and then take the place of a band edge.", "The moments are held in their order, which a real crystal may have lost at 300 K. Another order, even of nearly the same energy, can halve or double a heavy mass.", "These masses can depend strongly on the U, and with the same U two codes differed by a quarter in one of our tests. Real carriers in such a crystal may hop as small polarons, which are left out.", "The remaining notes are on the crystal's structure and ground state.", "The measured crystal that matches it was made under high pressure, and may be only metastable at normal pressure.", "Sm is calculated as trivalent, with its 4f electrons held in the core, so their moment and levels are left out. Its PAW file is pslibrary's, regenerated with an added f projector that was set by agreement with VASP.", "r²SCAN binds monovalent Cu in oxides too weakly against divalent Cu and the metal, by about 0.1 eV for each Cu atom in our test against measurement. So it makes Cu₂O unstable against CuO and Cu, though the real one is stable. Sm's empty 4f level may really lie below the conduction band, and narrow the gap.", "In our tests on oxides, the gap in r²SCAN with a U missed measured ones by 0.5 eV on average, and was about as often too wide as too narrow.", "r²SCAN+U can choose the wrong magnetic order, or give one to a crystal that really has none."], "caution": "Some of these results are doubtful; see the notes after them.", "values": {"electron_mass_mₑ": 14, "electron_density_of_states_mass_mₑ": 28, "effective_density_of_conduction_states_at_300_K_per_cm3": 3.6e+21, "distance_to_the_next_conduction_band_of_its_spin_eV": 0.0, "hole_mass_mₑ": 2.3, "hole_density_of_states_mass_mₑ": 5.5, "effective_density_of_valence_states_at_300_K_per_cm3": 3.2e+20, "distance_to_the_next_valence_band_of_its_spin_eV": 0.0}, "structure": {"cell": {"a": 7.385}, "sites": [["Sm", "2a", 0, 0, 0], ["Cu", "6b", 0, 0.5, 0.5], ["Fe", "8c", 0.25, 0.25, 0.25], ["O", "24g", 0, 0.1656, 0.31]], "relaxed_in": "r²SCAN+U (U = 2.5 eV on Fe)", "starting_structure": "a measured one from the Crystallography Open Database"}, "ground_state": {"method": "r²SCAN+U", "program": "our DFT code", "energy_above_hull_meV_per_atom": 6, "magnetic_order_without_4f_moments": "antiferromagnetic"}, "notes_on_the_results": {"notes": ["Two bands of one spin meet at the valence top.", "The gap of these bands, 1.00 eV, is well under HSE06's, 2.09, but HSE06 can overstate the gaps of such compounds, so either may be the nearer.", "The magnetic cell is twice as large as the crystal's primitive cell. That folds the bands, so the next band can be the same one, brought from another wavevector."], "on_the_method": {"known_error": "We have no test on magnets or on bands as narrow as its electrons', whose masses depend strongly on the functional and the U, and whose real carriers often hop as small polarons."}}, "run_times": {"this_property": ["Our DFT code, r²SCAN+U single point with band energies, 8 runs (40 atoms, 5×5×5 k-mesh, spin-polarised): from 17 s (bands at 1 k-point) to 2.2 min (bands at 160 k-points) on 16 vCPUs (AMD EPYC), summing to 10 min.", "BoltzTraP2, band interpolation and Boltzmann transport (40 atoms, 28 bands, 192 irreducible k-points): 6 s on 4 vCPUs (Intel Xeon).", "Together these used 2.8 vCPU-hours."]}}